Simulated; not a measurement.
{"what": "Modifying a surface, as before an etch: added Cl, on bare tetragonal W₂N(001), of the β-Mo₂N type", "coverage": "4 Cl atoms in the cell, which is 2.7 per nm², or 1/2 for each (1×1) cell of the unreconstructed face", "series": "The coverage changes, through 1, 4, 8, 12, 16 and 24 in the cell.", "method": "Plane-wave PAW DFT in our DFT code, with a smooth cutoff centred on 570 eV, a Γ-centred 3×3 mesh, a dipole correction, and Gaussian smearing of 0.2 eV, extrapolated to zero. Slabs and gases were relaxed in r²SCAN+rVV10. RPBE and rev-vdW-DF2 are single points on the r²SCAN+rVV10 structures and lattice, and of those only rev-vdW-DF2 has dispersion. The cell keeps the untreated lattice, so a modified layer can be strained. Energies have no zero-point, thermal or spin–orbit terms, and none is a barrier. Each slab's energy had a search for lower electronic states, spin-polarised ones included. Each gas is the lowest of a few shapes, in each functional's own lowest spin, which needn't be the measured ground state.", "starting_surface": "W₆₄N₃₂, over 146.5 Å². The slab was cut from the bulk crystal, with 4 atomic layers. The lowest 2 are held at the bulk's places. The best arrangements from annealing with the learned potential PET-MAD-S were at most 0.01 eV lower in DFT. This ordered crystal is a model of the cubic phase, whose N atoms are disordered.", "search": "Basin hopping with short anneals, on the learned potentials PET-MAD-XS and PET-MAD-S (1.6), which have no spin, tried 7,814 structures, with the added atoms on the surface, in its bonds and beneath it. The surface's own atoms could move, but none was added or lost. A structure didn't count if a molecule had come off, if two like added atoms had bonded, if one lay among the held atoms, or if it stood over 6 Å above the starting top. DFT calculated 15 of them and relaxed 4, with PET-MAD-S choosing the optimiser's steps. 1 other went uncalculated, for want of time. The lowest in this cell needn't be the real surface's form, nor one that it can reach.", "known_errors": "This surface's values haven't been checked against measurements. On elemental metals, r²SCAN+rVV10 overbound 14 measured adatoms by a mean 12% of their bonds (0.41 eV), and RPBE erred by 5%. Against nine measured enthalpies of reactions among main-group gases, the bare electronic energies were off by a mean 2% (0.16 eV) in r²SCAN+rVV10, 8% in RPBE, 5% in rev-vdW-DF2 and 2% in HSE06. Against four of tungsten's fluorides, which also lack spin–orbit coupling, r²SCAN+rVV10 overbound by a mean 7% (0.9 eV). Removal energies haven't been checked against measurements, and aren't etch rates. They can jump by several eV between coverages, with how well the hole heals. Of about 1,600 whose remaining atoms another calculation also reached, a fifth were over 10% lower with the rest in its lowest known form. RPBE's removal energies can be far below the others'. In one test each on Si, TiN and HfO₂, relaxing the slabs in RPBE at its own volume raised them by 1, 5 and 19% (up to 0.65 eV), which closed under a fifth of that difference. A second search, twice as hard and from another seed, ended over 0.05 eV a cell above or below the first in 3 of 78 plain overlayers, and in 33 of 76 rebuilt layers. Those 33 differed by a median 3% of the mean reaction energy (0.04 eV), and four by over 10%. On the same structures and one k-point, VASP differed from our DFT code by a mean 0.7% in both 173 reaction energies (0.01 eV) and 100 removal energies (0.03 eV).", "doubts": ["Some of these results are doubtful; see the notes after them."], "lowest_structure_in_r²SCAN+rVV10": "The added atoms lie on the surface, and break none of its back bonds.", "reaction_energies_eV (negative is downhill)": [{"reaction": "1/2 Cl₂(g) → Cl(surface)", "mean_from_the_starting_surface": {"r²SCAN+rVV10": -3.22, "RPBE": -2.43, "rev-vdW-DF2": -2.87}, "methods_on_its_sign": "they agree", "mean_from_1_to_4_in_the_cell": {"r²SCAN+rVV10": -3.25, "RPBE": -2.45, "rev-vdW-DF2": -2.91}}, {"reaction": "Cl(g) → Cl(surface)", "mean_from_the_starting_surface": {"r²SCAN+rVV10": -4.53, "RPBE": -3.72, "rev-vdW-DF2": -4.29}, "methods_on_its_sign": "they agree"}, {"reaction": "HCl(g) → Cl(surface) + 1/2 H₂(g)", "mean_from_the_starting_surface": {"r²SCAN+rVV10": -2.26, "RPBE": -1.52, "rev-vdW-DF2": -2.01}, "methods_on_its_sign": "they agree"}], "taking_off_an_atom": {"about": "The energy to take one atom of the surface into the gas, alone or with ligands from within 5 Å. PET-MAD-S ranked up to 12 unlike atoms that have enough within that reach, mostly with only their own and the nearest others, and DFT relaxed what the easiest of those left behind. That had no further search, so each value is an upper bound on its reaction's energy in this cell. A lone atom was taken from a modified site. Bonds and moves are net changes, since a like atom can drop into the hole. Only these products were tried.", "from_this_surface": [{"leaves_as": "W(g)", "its_unpaired_electrons_in_r²SCAN+rVV10": 6, "energy_eV": {"r²SCAN+rVV10": 8.2, "RPBE": 7.31, "rev-vdW-DF2": 8.74}, "methods_on_the_sign": "they agree", "bonds_cut": {"W–N": 3, "W–Cl": 1}, "net_bonds_gained_by_the_rest": {"W–Cl": 1}, "atoms_tried": 2, "largest_move_of_the_rest_Å": 1.54, "doubts": ["Some of these results are doubtful; see the notes after them."], "notes_on_the_results": {"doubts": ["It's magnetic in r²SCAN+rVV10 (3.0 μB over all atoms) but hardly or not at all in RPBE, so that may be r²SCAN's known excess of magnetism.", "In r²SCAN+rVV10 the program warned of: unconfirmed state.", "In RPBE the program warned of: unconfirmed state.", "In rev-vdW-DF2 the program warned of: unconfirmed state."]}}], "from_the_starting_surface": [{"leaves_as": "W(g)", "its_unpaired_electrons_in_r²SCAN+rVV10": 6, "energy_eV": {"r²SCAN+rVV10": 8.07, "RPBE": 7.47, "rev-vdW-DF2": 8.79}, "methods_on_the_sign": "they agree", "bonds_cut": {"W–N": 3}, "atoms_tried": 3, "largest_move_of_the_rest_Å": 0.22, "doubts": ["Some of these results are doubtful; see the notes after them."], "notes_on_the_results": {"doubts": ["It's magnetic in r²SCAN+rVV10 (3.2 μB over all atoms) but hardly or not at all in RPBE, so that may be r²SCAN's known excess of magnetism."]}}]}, "the_modified_layer": {"about": "All in r²SCAN+rVV10, as means over each group. For the surface's own atoms, two numbers are the values before and after the modification. Bonds are judged by distance. A back bond joins two of the starting surface's atoms, other than H and terminal groups, and counts as broken once it's 25% longer or another atom has gone into it. ICOHP (more negative for a stronger covalent bond, and not a bond energy) and the bond order ICOBI come from our DFT code's own, still provisional projection, and compare only between bonds of the same elements. Bader's charges are left out where their basins are in doubt. Löwdin's depend on the projection, and show only trends.", "added_atoms": [{"atoms": "4 Cl, bonded to 2 W", "height_over_those_Å": 2.07, "Bader_charge_e": -0.63, "Löwdin_charge_e": -0.31, "Cl–W": {"length_Å": 2.558, "range_Å": [2.5, 2.61], "ICOHP_eV": -2.55, "ICOBI": 0.39}}], "lowest_and_highest_added_atom_over_the_starting_top_Å": [1.77, 1.77], "mean_distance_to_the_nearest_like_added_atom_Å": {"Cl": 3.84}, "the_surface's_atoms": [{"atoms": "8 W, bonded to 1 Cl of the added atoms", "rise_Å": 0.03, "Bader_charge_e": [0.82, 1.04], "change_of_Löwdin_charge_e": 0.08, "back_bonds_an_atom": {"before": 3.5, "kept": 3.5}, "kept_back_bonds": {"to": "N, W", "length_Å": [2.292, 2.307], "ICOHP_eV": [-3.73, -3.63], "ICOBI": [0.6, 0.583]}}], "broken_back_bonds_in_the_cell": 0, "the_cell's_net_and_summed_absolute_moments_μB": {"before": [0.0, 3.0], "after": [-0.0, 3.7], "note": "3.5 of that last sum lies on the held atoms at the slab's back, and not in the modified layer."}}, "levels_eV": {"work_function_before_and_after": {"r²SCAN+rVV10": [3.89, 4.45], "RPBE": [3.71, 4.25], "rev-vdW-DF2": [4.19, 4.65]}, "its_change": {"r²SCAN+rVV10": 0.56, "RPBE": 0.54, "rev-vdW-DF2": 0.46}}, "other_structures": {"others_that_r²SCAN+rVV10_relaxed_to_within_0.01_to_0.2_eV_a_cell": 0, "some_with_other_sites_or_bonds (which needn't be the next lowest)": [{"r²SCAN+rVV10_energy_above_this_one_eV_a_cell": 0.45, "added_atoms": "4 Cl bonded to 2 W. Broken bonds of the surface's own: 3."}]}, "structure": {"about": "Relaxed in r²SCAN+rVV10, in Cartesian Å, and without its 48 deepest atoms.", "cell": [[12.103, 0.0, 0.0], [0.0, 12.103, 0.0], [0.0, 0.0, 26.0]], "added": ["Cl 6.12 7.97 10.12", "Cl 0.07 7.97 10.12", "Cl 5.98 4.13 10.12", "Cl 12.03 4.13 10.12"], "others": ["N 3.06 9.15 8.39", "N 9.11 9.15 8.39", "N 2.99 2.95 8.39", "N 9.04 2.95 8.39", "N 12.10 12.10 8.37", "N 6.05 12.10 8.37", "W 4.50 4.39 8.12", "W 10.55 4.39 8.12", "W 7.60 7.71 8.12", "W 1.55 7.71 8.12", "W 4.51 10.62 8.07", "W 10.56 10.62 8.07", "W 7.59 1.48 8.07", "W 1.54 1.48 8.07", "W 4.66 7.59 7.99", "W 10.71 7.59 7.99", "W 7.45 4.51 7.99", "W 1.40 4.51 7.99", "N 6.05 6.05 7.99", "N 0.00 6.05 7.99", "W 7.56 10.64 7.95", "W 1.51 10.64 7.95", "W 4.54 1.46 7.95", "W 10.60 1.46 7.95", "W 3.03 6.05 6.37", "W 9.08 6.05 6.37", "W 6.04 9.07 6.34", "W 12.09 9.07 6.34", "W 6.06 3.03 6.33", "W 0.01 3.03 6.33", "W 3.02 12.10 6.32", "W 9.08 12.10 6.32", "W 3.02 9.04 6.18", "W 9.07 9.04 6.18", "W 3.03 3.06 6.18", "W 9.09 3.06 6.18", "W 6.05 12.10 6.13", "W 12.10 12.10 6.13", "N 4.55 4.57 6.08", "N 10.60 4.57 6.08", "N 1.51 7.54 6.08", "N 7.56 7.54 6.08", "N 4.53 10.58 6.08", "N 10.58 10.58 6.08", "N 7.57 1.53 6.08", "N 1.52 1.53 6.08", "W 6.05 6.05 5.94", "W 0.00 6.05 5.94"]}, "notes_on_the_results": {"doubts": ["It's magnetic in r²SCAN+rVV10 (3.7 μB over all atoms) but hardly or not at all in RPBE, so that may be r²SCAN's known excess of magnetism.", "In r²SCAN+rVV10 the program warned of: unconfirmed state.", "In RPBE the program warned of: unconfirmed state.", "In rev-vdW-DF2 the program warned of: unconfirmed state.", "Of the starting surface: It's magnetic in r²SCAN+rVV10 (3.0 μB over all atoms) but hardly or not at all in RPBE, so that may be r²SCAN's known excess of magnetism."]}, "run_times": ["r²SCAN+rVV10 relaxation of the starting surface in our DFT code, with other functionals' single points (96 atoms): 5,191 s on 16 vCPUs (AMD EPYC).", "r²SCAN+rVV10 relaxations of a gas in our DFT code, with other functionals' single points, 5 runs (1 to 2 atoms): 29 to 565 s each on 8 vCPUs (AMD EPYC).", "relaxations with the treatment undone, on the learned potential PET-MAD-S (1.6): 36 s on 32 vCPUs (AMD EPYC 9755).", "r²SCAN+rVV10 relaxations of the surfaces that products leave behind, in our DFT code, with other functionals' single points, 2 runs (95 to 99 atoms): 3,436 to 12,529 s each on 32 vCPUs (AMD EPYC, Intel Xeon 6975P-C).", "basin hopping on the learned potentials PET-MAD-XS and PET-MAD-S (1.6), 2 runs (100 atoms): 1,204 to 1,263 s each on 16 vCPUs (AMD EPYC).", "r²SCAN+rVV10 relaxations of a coverage's candidates in our DFT code, with other functionals' single points (100 atoms): 19,944 s on 32 vCPUs (AMD EPYC)."]}